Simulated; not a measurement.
{"formula": "SrAu4Ga8Si", "space_group": "P4mm", "property": "Mössbauer parameters", "of": {"nucleus": "197Au"}, "method": {"name": "r²SCAN", "program": "dft", "known_error": "Those of linear gold(I) were 11 to 38% too small, and those of square-planar gold(III) up to 1.9 mm/s off, most of all where the measured one is near zero."}, "notes": ["Spin–orbit coupling is left out, which can move the gradients at and beside Au. In our tests it moved some heavy elements' by next to nothing, and Bi's in Bi₂Se₃ by over half.", "The line was fitted to shifts from −1.47 to +2.45 mm/s, so one outside that range may be further off."], "caution": "Some of these results are doubtful; see the notes after them.", "structure": {"cell": {"a": 4.389, "c": 14.121}, "sites": [["Sr", "1a", 0, 0, 0], ["Au", "1a", 0, 0, 0.2884], ["Au", "1a", 0, 0, 0.7047], ["Au", "1b", 0.5, 0.5, 0.4946], ["Au", "1b", 0.5, 0.5, 0.9154], ["Ga", "2c", 0.5, 0, 0.1863], ["Ga", "2c", 0.5, 0, 0.3909], ["Ga", "2c", 0.5, 0, 0.602], ["Ga", "2c", 0.5, 0, 0.8107], ["Si", "1b", 0.5, 0.5, 0.0885]], "relaxed_in": "r²SCAN", "starting_structure": "a calculated one, made by putting other elements into a structure from the Materials Project or the Crystallography Open Database and relaxing it with the learned potential PET-OMat"}, "values": {"sites": {"Au1": {"isomer_shift_mm_per_s": null, "quadrupole_splitting_mm_per_s": 0.62, "Vzz_1e21_V_per_m2": 5.84, "asymmetry": 0, "Vzz_axis": "along c"}, "Au2": {"isomer_shift_mm_per_s": null, "quadrupole_splitting_mm_per_s": 0.61, "Vzz_1e21_V_per_m2": 5.79, "asymmetry": 0, "Vzz_axis": "along c"}, "Au3": {"isomer_shift_mm_per_s": null, "quadrupole_splitting_mm_per_s": -0.34, "Vzz_1e21_V_per_m2": -3.24, "asymmetry": 0, "Vzz_axis": "along c"}, "Au4": {"isomer_shift_mm_per_s": null, "quadrupole_splitting_mm_per_s": -1.81, "Vzz_1e21_V_per_m2": -17.1, "asymmetry": 0, "Vzz_axis": "along c (towards a neighbouring Si)"}}}, "ground_state": {"method": "r²SCAN", "program": "dft", "energy_above_hull_meV_per_atom": 8, "magnetic_order": "none"}, "notes_on_the_results": {"notes": ["The parameters are for atoms at rest. Velocities are for the γ ray of 77.3 keV. The splitting has the sign of eQVzz, for the ground level's tabulated quadrupole moment Q of +547 mb (Stone, IAEA, INDC(NDS)-0833, 2021). A site's number counts its element's sites in the structure's order.", "At Au1 the isomer shift comes out as +4.06 mm/s.", "At Au2 the isomer shift comes out as +4.31 mm/s.", "At Au3 the isomer shift comes out as +4.31 mm/s.", "At Au3, a coarser mesh of k-points changes the quadrupole splitting by 0.03 mm/s.", "At Au4 the isomer shift comes out as +4.32 mm/s.", "By Löwdin's projections in the DFT code, Au1's d orbitals hold 9.49 electrons, and dxy + dx²−y² − (dxz + dyz)/2 − dz² is −0.01, with z along the axis of Vzz; Au2's d orbitals hold 9.49 electrons, and dxy + dx²−y² − (dxz + dyz)/2 − dz² is −0.02, with z along the axis of Vzz; Au4's d orbitals hold 9.55 electrons, and dxy + dx²−y² − (dxz + dyz)/2 − dz² is +0.03, with z along the axis of Vzz. These counts move charge from anions to cations, so they compare only between sites with like neighbours, and to about 0.03 electron. A positive imbalance makes Vzz more positive, but uneven p orbitals, which aren't counted, often outweigh it.", "The isomer shift is against a source in Pt, from the density at the nucleus by a straight line that is fitted to the measured shifts of 12 sites. It misses those by nearly a fifth of their range, so the shift isn't given as a value."]}, "run_times": {"this_property": ["r²SCAN single point with electric field gradients (14 atoms, 726 k-points): 54 s on 4 vCPUs (Intel Xeon).", "r²SCAN single point with electric field gradients on a coarser k-mesh as a check (14 atoms, 324 k-points): 35 s on 4 vCPUs (Intel Xeon).", "r²SCAN single point (14 atoms, 324 k-points): 33 s on 4 vCPUs (AMD EPYC).", "Together these used 8.1 vCPU-minutes."]}}